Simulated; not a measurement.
{"formula": "C4H6BF4LiO2", "space_group": "P2_12_12_1", "property": "refractive index and optical absorption", "method": {"name": "r²SCAN+rVV10 by independent particles, moved to HSE06's gap, without excitons, local fields, phonons or spin–orbit coupling", "program": "dft", "known_error": "In our tests on 54 crystals with direct gaps over 1.2 eV, it missed the refractive index measured below the gap by 3% on average, while Abbe numbers were about a quarter too high, and absorption near the edge was often only half the measured."}, "notes": ["Local fields would lower the index and the absorption most for light polarised perpendicular to its chains.", "The onsets share the error of HSE06's gap. In our tests on 19 crystals other than halides to which it gave over 6 eV, HSE06 missed the measured gap, mostly an edge of absorption, by 0.65 eV on average, and was usually too narrow.", "Coordinates of k are in the reciprocal axes of the conventional cell.", "The remaining notes are on the crystal's structure and ground state.", "The gap in r²SCAN+rVV10 is typically 20 to 30% too narrow, by our tests."], "values": {"refractive_index_at_long_wavelengths": 1.46, "electronic_permittivity": 2.12, "refractive_index_at_589_nm": 1.47, "refractive_index_at_589_nm_by_polarisation": {"along a": 1.45, "along b": 1.52, "along c": 1.43}, "birefringence_at_long_wavelengths": 0.079, "birefringence_at_589_nm": 0.083, "abbe_number": 81, "onset_of_direct_absorption_at_1_per_μm_eV": 7.49, "onset_above_band_gap_eV": 0.01, "onset_of_direct_absorption_at_10_per_μm_eV": 7.76, "direct_absorption_at_589_nm_per_μm": 0, "efficiency_of_an_ideal_solar_cell_0.5_μm_thick_by_direct_absorption_percent": 0.0}, "structure": {"cell": {"a": 4.941, "b": 9.708, "c": 14.284}, "sites": [["Li", "4a", 0.0743, 0.0991, 0.0636], ["H", "4a", 0.1, 0.4896, 0.0781], ["H", "4a", 0.1111, 0.3255, 0.275], ["H", "4a", 0.1755, 0.9063, 0.8953], ["H", "4a", 0.1793, 0.6634, 0.8745], ["H", "4a", 0.236, 0.5516, 0.1861], ["H", "4a", 0.2348, 0.0844, 0.2758], ["B", "4a", 0.0778, 0.251, 0.8704], ["C", "4a", 0.0992, 0.8078, 0.0978], ["C", "4a", 0.104, 0.5756, 0.127], ["C", "4a", 0.1483, 0.2824, 0.3444], ["C", "4a", 0.1763, 0.1258, 0.3437], ["O", "4a", 0.1891, 0.9174, 0.0699], ["O", "4a", 0.2282, 0.6912, 0.0779], ["F", "4a", 0.1338, 0.1527, 0.9405], ["F", "4a", 0.1526, 0.2025, 0.7841], ["F", "4a", 0.202, 0.7796, 0.6276], ["F", "4a", 0.2789, 0.6271, 0.3926]], "relaxed_in": "r²SCAN+rVV10", "starting_structure": "a measured one from the Crystallography Open Database"}, "ground_state": {"method": "r²SCAN+rVV10", "program": "dft", "energy_above_hull_meV_per_atom": 111, "magnetic_order": "none"}, "notes_on_the_results": {"notes": ["Every transition is moved up by 1.37 eV, which makes the least direct gap 7.49 eV, as in HSE06. That is also its band gap, to within 0.02 eV.", "The transition across r²SCAN+rVV10's least direct gap, at a point near k = (0.36, 0, 0), is weak: its Kane energy 2|p|²/m is 0.03 eV, as a mean over polarisations (0.09 along a, 0.00 along b and 0.01 along c). Several states lie at each end, and the Kane energy is summed over those at one end. The first transition at that point whose mean Kane energy is 1 eV or more lies 0.34 eV higher.", "The polarisations' onsets lie close together: their spread, from where one reaches 1 per μm to where all do, is 0.05 eV.", "Up to 14 eV, the mean ε₂, smoothed by 0.1 eV, has peaks of 1.2 at 7.8 eV, 0.73 at 8.7 eV and 1.7 at 12.2 eV.", "The remaining notes are on the crystal's structure and ground state.", "Its volume ends 7% smaller than in the measured structure from which it began. The calculation leaves out thermal and zero-point expansion."]}, "run_times": {"this_property": ["HSE06 single point with band energies (72 atoms, 8 k-points, bands at 7 k-points): 37 s on 32 vCPUs (AMD EPYC).", "r²SCAN+rVV10 single point with independent-particle optics (72 atoms, 30 k-points, 315 bands, k·p interpolation between the k-points): 81 s on 16 vCPUs (AMD EPYC).", "r²SCAN+rVV10 single point with independent-particle optics (72 atoms, 30 k-points, 1 k-point for the optics, 123 empty bands): 59 s on 16 vCPUs (AMD EPYC).", "Together these used 57 vCPU-minutes."]}}